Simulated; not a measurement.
{"formula": "ZnSnN2", "space_group": "I-42d", "property": "Pockels effect", "method": {"name": "r²SCAN perturbation theory for χ⁽²⁾, the Raman tensors, the Born charges and the vibrations at Γ, in a clamped cell at 0 K and at low optical frequency", "program": "The DFT code, with our own scripts for combining those by Veithen, Gonze and Ghosez's formula", "known_error": "The error of these figures isn't known, since our tests against measurement counted no such run."}, "notes": ["The values leave out spin–orbit coupling."], "caution": "Some of these results are doubtful; see the notes after them.", "values": {"largest_r_pm_per_V": null, "largest_n3r_pm_per_V": null, "largest_n3r_over_the_permittivity_along_the_field_pm_per_V": null}, "structure": {"cell": {"a": 4.745, "c": 9.575}, "sites": [["Zn", "4a", 0, 0, 0], ["Sn", "4b", 0, 0, 0.5], ["N", "8d", 0.2468, 0.25, 0.125]], "relaxed_in": "r²SCAN", "starting_structure": "a calculated one from the Open Quantum Materials Database"}, "ground_state": {"method": "r²SCAN", "program": "dft", "energy_above_hull_meV_per_atom": 8, "magnetic_order": "none"}, "notes_on_the_results": {"notes": ["This run failed a check, so its figures are only in these notes, as calculated, and aren't given as values. In r²SCAN the least direct gap is only 0.39 eV, which is too small for us to rely on a response of third order.", "The electrons' response keeps r²SCAN's own gap, which is about 0.4 eV on its k-mesh, though a mesh can miss the band edges. The cell is clamped, as above its acoustic resonances, so the part that a piezoelectric strain adds is left out.", "r in pm/V, with its electrons' and its ions' parts in brackets, and x, y and z along a, b and c: r₆₃ = +2.59 (+1.05, +1.54), r₄₁ = +2.42 (+1.05, +1.37), and symmetry gives the rest.", "The largest coefficient for any polarisation of the light and direction of the field is 2.86 pm/V, for light polarised at θ = 57° from z and φ = 45° from x, and a field at θ = 51° from z and φ = 45° from x. The clamped permittivity along that field is 13.4.", "Of that coefficient, taken as positive, the electrons give +1.21 pm/V and the ions +1.65. The ions' largest parts come from the vibrations at 440 cm⁻¹ (+0.49 pm/V, with its kinetic energy 89% on N), 521 cm⁻¹ (+0.45 pm/V, with 90% on N) and 437 cm⁻¹ (+0.21 pm/V, with 91% on N).", "The electrons' refractive index n at low frequency is 2.874 for light polarised across c and 2.873 along it. A field E changes the refractive index n by −n³rE/2.", "The product n³r reaches 68.0 pm/V, for about the same light and field as r.", "The ratio of n³r to the clamped permittivity along the field reaches 5.09 pm/V, for about the same light and field as r.", "The remaining notes are on the crystal's structure and ground state.", "The crystal lies 8 meV per atom above another structure of this formula, one from the Materials Project in space group Pna2_1.", "In r²SCAN, a gap as narrow as this crystal's is often half the real one, or less."]}, "run_times": {"this_property": ["r²SCAN DFPT Raman tensors and χ⁽²⁾ with their ground state (8 atoms, 5×5×5 k-mesh, 9×9×9 k-mesh for the density and further k-points of its own for the field's response): 2.3 min on 16 vCPUs (AMD EPYC).", "r²SCAN DFPT Γ-point phonons, permittivity and Born charges with their ground state (8 atoms, 400 k-points, further k-points of its own for the field's response): 32 s on 16 vCPUs (AMD EPYC).", "Together these used 46 vCPU-minutes."]}}